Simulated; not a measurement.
{"series": "Scattering at TiAl(111), with roughness on the atoms' scale", "what_changes": "the roughness", "about": "These values are gathered from the members' own records, and the series may have further members that aren't given here. A pair of members is compared in the methods that have both. The methods disagree on it if two put it in opposite orders, each by more than any stated margin, and it's otherwise too close to tell if one is within that margin. Signs are counted likewise. A percentage is null where the mean size is within the margin. Agreement between methods doesn't show that they're right.", "quantities": [{"quantity": "drift_lost", "methods_and_checks": ["Plane-wave PAW DFT in the DFT code gave the probabilities with which the face reflects each Bloch state at the Fermi level of a half-infinite crystal into each other one. Boltzmann's equation then gave what that costs a current along the face, with the crystal's own band velocities and one mean free path for all states. Nothing is fitted. Structures were relaxed in r²SCAN (with rVV10 under a sheet), in cells about 1 nm wide, but for steps and ordered layers. A learned potential first relaxed any defects and roughness, and annealed or melted any cover that was laid at random, which may have ordered. All methods share those structures. Faces and their endings were chosen by their geometry, and not by their energies. drift_lost is 0 for a face that keeps every electron's velocity along it, and 1 for a diffuse one, and it passes 1 where electrons are turned back. One minus it is the specularity that gives a thick film the same resistivity under Fuchs' boundary condition on this crystal's own Fermi surface. That isn't the one that the free-electron formula would fit, nor the share that keeps its wavevector. The added resistivity times the thickness is for one such face on a film that is much thicker than the mean free path, and doesn't depend on that path. Both are means over the current's directions in the face, unless one is named. A point defect's cross-section is the rise in drift_lost over the flat bare face's, times the area for each defect. The atoms are frozen. Left out are roughness on scales beyond the cell, any conduction by surface states or by a covering layer itself, collisions while an electron lingers at the face, and a thin film's own quantised bands. This method missed its lab check. The main method differed from 14 measured rises in resistivity of thin single-crystal films, of 6 elemental metals, by a factor of 1.8 on average (all too low), with a guessed roughness or cover and the other face diffuse. In the one magnet it was over fourfold too low. It differed from 12 measured effects of covering or roughening a face by a factor of 2.0 on average, and on differences between one metal's covers did hardly better than predicting none. Nearly all of those measurements are from one laboratory. No compound has a firm check. Earlier calculations of scattering at faces missed too. For adsorbates in eight small cells, a cutoff of 570 eV, a thicker slab and a denser self-consistent mesh each moved drift_lost by at most 1.5%, four times the summed k-points by at most 3% (but one bare face's by 7%), and a deeper and finer relaxation by at most 6%. Cells 1.5 times as wide moved it by at most 3% for four rough faces and by +13% for an oxidised one, and raised four lone adsorbates' cross-sections by 0 to 23%. A smearing of 0.2 eV can itself change a face's reflections. Quantum wave packets, in tight-binding models fitted to DFT, were run on wide unrelaxed films 4 to 10 nm thick, with a lifetime of 15 fs. Their rise over the bulk's resistivity was the following multiple of this model's for the same finite film: 1.07 to 1.4 for rough Cu(111) and Cu(100), 1.4 to 1.6 for rough Rh(111), 1.6 to 2.4 for rough Mo(100), 0.8 to 0.9 for flat Cu(111), 1.2 to 1.3 for flat Rh(111), and 1.6 to 1.9 for flat Mo(100). On flat Cu(100) they gave a rise of 2 to 4%, where this model gives under 0.5%."], "members": [{"member": "flat and bare", "r²SCAN": 0.826, "PBEsol": 0.845, "LAK": 0.808}, {"member": "half of a further layer, on random sites", "note": "A whole layer of the conductor is 2.31 Å thick. Its own record has a doubt.", "r²SCAN": 0.873, "PBEsol": 0.884, "LAK": 0.87}, {"member": "half of a further layer, as a strip between two straight steps", "note": "A whole layer of the conductor is 2.31 Å thick. Its steps are about 14.8 Å apart. Its own record has a doubt.", "r²SCAN": 0.887, "PBEsol": 0.869, "LAK": 0.881}], "agreement": {"margin": 0.02, "all methods": {"on_each_member's_sign": {"agree": 3, "disagree": 0}, "on_each_pair's_order": {"agree": 2, "disagree": 0, "too_close_to_tell": 1}}, "PBEsol against r²SCAN": {"on_each_member's_sign": {"agree": 3, "disagree": 0}, "on_each_pair's_order": {"agree": 2, "disagree": 0, "too_close_to_tell": 1}, "mean_difference": 0.004, "mean_absolute_difference_as_percent_of_the_mean_size": 1.9, "mean_absolute_difference_in_changes_between_members_as_percent_of_their_mean_size": 60.7}, "LAK against r²SCAN": {"on_each_member's_sign": {"agree": 3, "disagree": 0}, "on_each_pair's_order": {"agree": 2, "disagree": 0, "too_close_to_tell": 1}, "mean_difference": -0.009, "mean_absolute_difference_as_percent_of_the_mean_size": 1.0, "mean_absolute_difference_in_changes_between_members_as_percent_of_their_mean_size": 24.6}}}]}